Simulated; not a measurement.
{"formula": "Y8BiSb5", "space_group": "I-4", "property": "plasma frequency and Fermi velocity", "method": {"name": "r²SCAN+rVV10", "program": "The DFT code and BoltzTraP2 26.3.1", "known_error": "In our tests on 28 metals, its plasma frequencies missed the measured ones by 13% in the median and were mostly too high, most of all in the magnets Fe and FeSn, at 1.7 and 2.6 times the measured."}, "notes": ["BoltzTraP2 interpolated the bands from 192 irreducible k-points. The sums over the Fermi surface are at 300 K, without spin–orbit coupling. The plasma frequency is Drude's, unscreened. All electrons are taken to have one mean free path λ, which isn't calculated. Correlations that make electrons heavier are left out.", "These are the figures of the magnetic order that is given, and can change much with that order."], "caution": "The crystal's structure or ground state is in some doubt; see the notes after the results.", "values": {"plasma_frequency_eV": 1.35, "rms_fermi_velocity_1e5_m_per_s": 1.86, "resistivity_times_mean_free_path_1e-16_ohm_m2": 56.7, "lowest_plasma_frequency_eV": 1.33, "highest_plasma_frequency_eV": 1.4, "resistivity_times_mean_free_path_along_best_axis_1e-16_ohm_m2": 54.4, "resistivity_times_mean_free_path_along_worst_axis_1e-16_ohm_m2": 58.0, "spin_polarisation_of_current_percent": 35}, "structure": {"cell": {"a": 9.224, "c": 9.208}, "sites": [["Y", "8g", 0.0726, 0.3259, 0.947], ["Y", "8g", 0.0731, 0.1786, 0.305], ["Bi", "2a", 0, 0, 0], ["Sb", "2c", 0, 0.5, 0.25], ["Sb", "8g", 0.1259, 0.2494, 0.6261]], "relaxed_in": "r²SCAN+rVV10", "starting_structure": "a calculated one from the Alexandria database"}, "ground_state": {"method": "r²SCAN+rVV10", "program": "dft", "energy_above_hull_meV_per_atom": 38, "magnetic_order": "ferromagnetic"}, "notes_on_the_results": {"notes": ["The plasma frequency is 1.33 eV in the ab plane and 1.40 along c, with a root mean square of 1.35.", "The resistivity times λ is 58.0 × 10⁻¹⁶ Ω m² in the ab plane and 54.4 along c, with a harmonic mean of 56.7.", "The mean plasma frequency is 1.11 eV for the majority spin and 0.77 eV for the minority spin, which add in squares. In these sums the two spins have 0.19 and 0.37 states per eV and atom, with root-mean-square velocities of 2.63 and 1.31 × 10⁵ m/s. With one relaxation time, the current's spin polarisation is 35%, in favour of the majority spin.", "The remaining notes are on the crystal's structure and ground state.", "DFT often gives a metal weak moments that the real one lacks, so this one's may not be real."]}, "run_times": {"this_property": ["r²SCAN+rVV10 single point with band energies, 5 runs (14 atoms, 256 k-points, spin-polarised): from 47 s (bands at 32 k-points) to 2.4 min (bands at 320 k-points) on 16 vCPUs (AMD EPYC), summing to 8.0 min.", "BoltzTraP2, band interpolation and Boltzmann transport, 3 runs (14 atoms, 14 bands): from 4 s (32 irreducible k-points) to 5 s (75 irreducible k-points) on 4 vCPUs (Intel Xeon), summing to 13 s.", "Together these used 2.2 vCPU-hours."]}}